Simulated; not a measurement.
{"formula": "Rb3Nb2AsSe11", "space_group": "Cc", "property": "the gap in a hybrid that is tuned to an exact condition in this crystal", "method": {"name": "an optimally tuned hybrid, starting from the crystal as relaxed in r²SCAN+rVV10", "program": "Our DFT code; Quantum ESPRESSO 7.5 and the patched development version 8.0dev_s227 for the tuning; Wannier90 4.0.3", "run_in": "an optimally tuned hybrid with spin–orbit coupling", "in_general": "It is a PBE-based variant of Wing et al.'s hybrid (arXiv:2012.03278). Exact exchange has a share 1/ε∞ at long range. At short range it is tuned until removing an electron from a valence Wannier function costs its level's depth. Elements beyond Ni bring spin–orbit coupling. On 16 simple solids' measured cells, ours missed measured gaps by 0.13 eV on average, 0.4 at worst, allowing for omitted zero-point motion. Quantum ESPRESSO gives the energies, Wannier90 the function, pydefect the images' term and our DFT code the bands. Our own scripts find the share and the function's level and spread, and take spin–orbit coupling and off-mesh edges from a simpler hybrid.", "caveats": ["With r²SCAN's permittivity in place of a hybrid's, this version's gaps lay 0.1 eV under the published method's on average in 16 solids, and 0.3 eV under at most."]}, "notes": ["The crystal as relaxed in r²SCAN+rVV10 was calculated, with no atom moved, in a hybrid based on PBE whose share of exact exchange changes smoothly with the distance between electrons, from one value to another, and is half-way at 1.3 Å. That distance, set by a range parameter of 0.2 per bohr, is held fixed. Quantum ESPRESSO and Wannier90 tuned the share, and our DFT code gave the bands.", "The share at short range was tuned on a Wannier function of the topmost isolated valence bands (30 per formula unit), the one whose mean level was highest in a first trial. Its centre is at Se, and its spread is 2.59 Å²."], "caution": "Some of these results are doubtful; see the notes after them.", "values": {"band_gap_by_the_optimally_tuned_hybrid_in_eV": 2.24, "excess_of_the_least_direct_gap_over_the_band_gap_by_the_optimally_tuned_hybrid_in_eV": 0.07, "tuned_share_of_exact_exchange_at_short_range_in_%": 26.4, "spread_of_the_Wannier_function_that_it's_tuned_on_in_Å²": 2.59}, "structure": {"cell": {"a": 15.099, "b": 13.216, "c": 10.045, "beta": 99.97}, "sites": [["Rb", "4a", 0, 0.0676, 0], ["Rb", "4a", 0.1114, 0.4211, 0.7562], ["Rb", "4a", 0.2482, 0.0783, 0.6703], ["Nb", "4a", 0.1993, 0.2283, 0.2735], ["Nb", "4a", 0.3822, 0.2957, 0.0871], ["As", "4a", 0.4641, 0.1577, 0.8219], ["Se", "4a", 0.0334, 0.168, 0.6738], ["Se", "4a", 0.0882, 0.3101, 0.0775], ["Se", "4a", 0.1176, 0.343, 0.4311], ["Se", "4a", 0.1298, 0.0792, 0.3315], ["Se", "4a", 0.2028, 0.2056, 0.0145], ["Se", "4a", 0.296, 0.4635, 0.0263], ["Se", "4a", 0.3052, 0.4059, 0.2493], ["Se", "4a", 0.3307, 0.2514, 0.4792], ["Se", "4a", 0.3679, 0.1613, 0.2927], ["Se", "4a", 0.3948, 0.3198, 0.8294], ["Se", "4a", 0.3943, 0.1, 0.0102]], "relaxed_in": "r²SCAN+rVV10", "starting_structure": "a measured one from the Crystallography Open Database"}, "notes_on_the_results": {"notes": ["At long range the share is 15.3%, the inverse of the electronic permittivity, which by perturbation theory in r²SCAN is 6.55, the mean of the principal values 5.32, 5.61 and 8.74. One share is a rough description of screening that differs so much by direction.", "In exact theory, taking an electron out of the highest filled level costs just that level's depth. A solid's bands are too spread out to show whether a hybrid obeys this, so it is asked of the function. In a cell of 34 atoms, with 0.32 eV added for the hole's periodic images, taking the electron out cost 0.01 eV more than the depth at a share of 26%, and 0.06 eV less than the depth at a share of 30%. A straight line through those gives the tuned share, 26.4%. An error of a tenth in the images' term would move that by 1.8 points.", "Band gap in the tuned hybrid, with spin–orbit coupling: 2.24 eV, indirect, from a point near k = (0.31, 0.02, 0.27) to a point near k = (0.88, 0.06, −0.54). At their nearest, the two edges' k-points lie 0.29 Å⁻¹ apart. The least direct gap is 2.31 eV, at a point near k = (0.67, 0, 0.42). Without the coupling the band gap is 2.27 eV. The change that the coupling makes was found on a coarser k-mesh. Here k is in the reciprocal axes of the conventional cell."]}, "run_times": {"this_calculation": ["Our DFT code, r²SCAN DFPT permittivity and Born charges with their ground state (34 atoms, 18 k-points, further k-points of its own for the field's response): 5.1 min on 16 vCPUs (AMD EPYC).", "pydefect, image-charge correction: 2 s on 4 vCPUs (Intel Xeon).", "Our DFT code, PBE-based global hybrid single point with band energies, 2 runs (34 atoms): 8.2 min (4 k-points, bands at 6 k-points) and 8.2 min (8 k-points, bands at 5 k-points) on 32 vCPUs.", "Our DFT code, range-separated hybrid single point, 2 runs (34 atoms): 2.1 min (4 k-points) and 5.2 min (8 k-points) on 32 vCPUs.", "Our DFT code, r²SCAN+SOC single point with band energies (34 atoms, 9 k-points, with a search for the band edges over many further k-points): 99 s on 16 vCPUs (Intel Xeon).", "Our DFT code, PBE-based global hybrid+SOC single point with band energies (34 atoms, 4 k-points, bands at 3 k-points): 30 min on 32 vCPUs (AMD EPYC)."]}}